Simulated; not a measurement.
{"formula": "TaWNi6", "space_group": "Pmm2", "property": "Bader charges", "method": {"name": "r²SCAN, with Bader's analysis of the density", "program": "our DFT code", "known_error": "In our tests on over 100 crystals, our DFT code's and VASP's mean charges of an element differed by 0.01 e in the median, and by about 0.3 e at most, in perchlorates, where our DFT code's match a calculation with all the electrons."}, "notes": ["A Bader charge is not an oxidation state: in a salt it's usually smaller, and in an alloy it also counts how the atoms share the space.", "Our own script averages the atoms' charges, and gives any maximum of the density on a bond between two like atoms of a non-metal or metalloid to those atoms.", "Electrons between the atoms, as in an electride, count as an atom's unless the density has a maximum there.", "The values leave out spin–orbit coupling."], "values": {"mean_charges_e": {"Ta": 1.38, "W": 0.83, "Ni": -0.37}, "mean_basin_volumes_Å3": {"Ta": 12.4, "W": 13.6, "Ni": 11.4}}, "structure": {"cell": {"a": 4.212, "b": 5.02, "c": 4.454}, "sites": [["Ta", "1a", 0, 0, 0], ["W", "1d", 0.5, 0.5, 0.3034], ["Ni", "1b", 0, 0.5, 0.987], ["Ni", "1c", 0.5, 0, 0.3304], ["Ni", "2g", 0, 0.2556, 0.4929], ["Ni", "2h", 0.5, 0.2535, 0.8096]], "relaxed_in": "r²SCAN", "starting_structure": "a calculated one, made by putting other elements into a structure from the Materials Project or the Crystallography Open Database and relaxing it with the learned potential PET-OMat"}, "ground_state": {"method": "r²SCAN", "program": "our DFT code", "energy_above_hull_meV_per_atom": 0, "magnetic_order": "none"}, "run_times": {"this_property": ["Our DFT code, r²SCAN single point with Bader charges (8 atoms, 896 k-points): 74 s on 4 vCPUs (AMD EPYC)."]}}